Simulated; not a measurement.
{"formula": "RbLiOs2O8", "space_group": "C2/m", "property": "altermagnetism and spin splitting", "method": {"name": "r²SCAN", "program": "dft", "known_error": "Its classing of a given order agreed with a second analysis for all 137 antiferromagnets in our tests, so it is as sure as the calculated order and structure."}, "notes": ["These values belong to the calculated collinear order, which may well not be the real one, and another order would have others.", "The values leave out spin–orbit coupling.", "The remaining notes are on the crystal's structure and ground state.", "r²SCAN can choose the wrong magnetic order, or give one to a crystal that really has none."], "caution": "The crystal's structure or ground state is in some doubt; see the notes after the results.", "values": {"is_altermagnet": false, "largest_spin_moment_within_a_sphere_μB": 0.29}, "structure": {"cell": {"a": 8.362, "b": 5.954, "c": 8.169, "beta": 95.99}, "sites": [["Rb", "2a", 0, 0, 0], ["Li", "2c", 0, 0, 0.5], ["Os", "4i", 0.3856, 0, 0.7033], ["O", "4i", 0.2455, 0, 0.5319], ["O", "4i", 0.3264, 0, 0.9015], ["O", "8j", 0.0084, 0.2489, 0.309]], "relaxed_in": "r²SCAN", "starting_structure": "a calculated one from the Alexandria database"}, "ground_state": {"method": "r²SCAN", "program": "dft", "energy_above_hull_meV_per_atom": 35, "magnetic_order": "antiferromagnetic"}, "notes_on_the_results": {"notes": ["In the calculated order, spins are opposed in all of the Os–Os pairs at 4.00 Å and in half at 4.84 Å. The real crystal's pattern can be another.", "It isn't an altermagnet, since a translation takes one spin's atoms to the other's, which makes the two spins' bands the same at every k-point. None of the orders that were searched is one.", "The remaining notes are on the crystal's structure and ground state.", "In r²SCAN, a gap as narrow as this crystal's is often half the real one, or less."]}}